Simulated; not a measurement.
{"formula": "C41H35FeNP2", "space_group": "P1", "property": "band gap", "method": {"name": "HSE06, without phonons or spin–orbit coupling, but for the values that name the coupling", "program": "dft", "known_error": ""}, "notes": ["If this gap lies between the filled and the empty d levels of Fe, HSE06 may overstate it, since in pyrite it sets such levels over 1 eV farther apart than GW does (Zhang and Jiang, 2021, Front. Chem. 9, 747972).", "Coordinates of k are in the reciprocal axes of the conventional cell."], "values": {"band_gap_eV": 3.38, "gap_type": "indirect, but nearly direct", "valence_top_at": "zone-boundary point k = (0.5, 0, 0)", "conduction_bottom_at": "zone-boundary point k = (0.5, 0, −0.5)", "least_direct_gap_eV": 3.41, "least_direct_gap_at": "zone-boundary point k = (0.5, 0, −0.5)", "band_gap_with_spin_orbit_eV": 3.38}, "structure": {"cell": {"a": 9.251, "b": 10.229, "c": 10.223, "alpha": 112.95, "beta": 111.93, "gamma": 98.11}, "sites": [["N", "1a", -0.0035, -0.0112, -0.0002], ["H", "1a", 0.0134, 0.2767, 0.4537], ["H", "1a", 0.0314, 0.0189, 0.2734], ["H", "1a", 0.0307, 0.7912, 0.6829], ["H", "1a", 0.0726, 0.4192, 0.099], ["H", "1a", 0.105, 0.0715, 0.4807], ["H", "1a", 0.1323, 0.6991, 0.8889], ["H", "1a", 0.1625, 0.4662, 0.4408], ["H", "1a", 0.1879, 0.6681, 0.1302], ["H", "1a", 0.1973, 0.8902, 0.4483], ["H", "1a", 0.2164, 0.3049, 0.7507], ["H", "1a", 0.2109, 0.2892, 0.2545], ["H", "1a", 0.3308, 0.7167, 0.5074], ["H", "1a", 0.3437, 0.7327, 0.811], ["H", "1a", 0.3405, 0.1945, 0.0818], ["H", "1a", 0.3533, 0.3468, 0.5422], ["H", "1a", 0.3875, 0.9673, 0.8464], ["H", "1a", 0.4059, 0.91, 0.2888], ["H", "1a", 0.4707, 0.6185, 0.6402], ["H", "1a", 0.5046, 0.4643, 0.8689], ["H", "1a", 0.4938, 0.6597, 0.2189], ["H", "1a", 0.5022, 0.8431, 0.1078], ["H", "1a", 0.5337, 0.0666, 0.6106], ["H", "1a", 0.5955, 0.1392, 0.1825], ["H", "1a", 0.6169, 0.3061, 0.649], ["H", "1a", 0.6766, 0.1253, 0.9604], ["H", "1a", 0.679, 0.666, 0.4982], ["H", "1a", 0.7027, 0.9184, 0.7395], ["H", "1a", 0.736, 0.3766, 0.9738], ["H", "1a", 0.7529, 0.6096, 0.7642], ["H", "1a", 0.7204, 0.5617, 0.2393], ["H", "1a", 0.8327, 0.1478, 0.2736], ["H", "1a", 0.8543, 0.3877, 0.2991], ["H", "1a", 0.9084, 0.7152, 0.0571], ["H", "1a", 0.9055, 0.198, 0.8265], ["H", "1a", 0.9672, 0.4795, 0.6174], ["Fe", "1a", 0.7377, 0.9387, 0.4823], ["C", "1a", 0.0141, 0.9476, 0.8853], ["C", "1a", 0.0319, 0.9066, 0.743], ["C", "1a", 0.0506, 0.4316, 0.9933], ["C", "1a", 0.0852, 0.5887, 0.8751], ["C", "1a", 0.1022, 0.5417, 0.4114], ["C", "1a", 0.1156, 0.5719, 1.0108], ["C", "1a", 0.1146, 0.0304, 0.7254], ["C", "1a", 0.1207, 0.7808, 0.4153], ["C", "1a", 0.197, 0.6822, 0.4501], ["C", "1a", 0.2808, 0.123, 0.7876], ["C", "1a", 0.3167, 0.2643, 0.7941], ["C", "1a", 0.3288, 0.2734, 0.304], ["C", "1a", 0.4137, 0.0755, 0.8496], ["C", "1a", 0.4004, 0.2178, 0.2057], ["C", "1a", 0.4073, 0.3043, 0.4633], ["C", "1a", 0.4791, 0.3544, 0.862], ["C", "1a", 0.4682, 0.7305, 0.866], ["C", "1a", 0.4795, 0.8778, 0.3736], ["C", "1a", 0.5266, 0.7468, 0.338], ["C", "1a", 0.5387, 0.6656, 0.7695], ["C", "1a", 0.5479, 0.9619, 0.5445], ["C", "1a", 0.5759, 0.1652, 0.9151], ["C", "1a", 0.5466, 0.1882, 0.2643], ["C", "1a", 0.5563, 0.2796, 0.5238], ["C", "1a", 0.5566, 0.7913, 0.0323], ["C", "1a", 0.6097, 0.3055, 0.922], ["C", "1a", 0.6228, 0.7489, 0.4854], ["C", "1a", 0.6351, 0.8824, 0.6127], ["C", "1a", 0.6265, 0.2186, 0.4243], ["C", "1a", 0.6972, 0.6602, 0.8388], ["C", "1a", 0.7156, 0.7859, 0.1027], ["C", "1a", 0.7847, 0.7194, 0.0042], ["C", "1a", 0.8544, 0.5967, 0.2991], ["C", "1a", 0.9196, 0.1658, 0.3915], ["C", "1a", 0.9275, 0.3226, 0.7039], ["C", "1a", 0.9303, 0.4981, 0.3333], ["C", "1a", 0.9562, 0.3076, 0.8405], ["C", "1a", 0.9487, 0.7398, 0.3415], ["C", "1a", 0.9524, 0.9816, 0.6376], ["C", "1a", 0.9917, 0.4647, 0.7224], ["C", "1a", 0.9962, 0.0408, 0.3688], ["P", "1a", 0.8015, 0.1583, 0.503], ["P", "1a", 0.8412, 0.8723, 0.3214]], "relaxed_in": "r²SCAN+rVV10", "starting_structure": "a measured one from the Crystallography Open Database"}, "ground_state": {"method": "r²SCAN+rVV10", "program": "dft", "energy_above_hull_meV_per_atom": 211, "band_gap_eV": 2.4, "magnetic_order": "none"}, "notes_on_the_results": {"notes": ["Spin–orbit coupling doesn't change the gap in r²SCAN on this structure, and so is taken not to change HSE06's.", "The remaining notes are on the crystal's structure and ground state.", "Its volume ends 7% smaller than in the measured structure from which it began. The calculation leaves out thermal and zero-point expansion."]}, "run_times": {"this_property": ["HSE06 single point with band energies (80 atoms, 12 k-points, bands at 6 k-points): 56 s on 32 vCPUs (Intel Xeon).", "r²SCAN single point, 2 runs (80 atoms): 15 s (18 k-points) and 39 s (4×4×4 k-mesh) on 16 vCPUs (AMD EPYC).", "r²SCAN single point with band energies, 3 runs (80 atoms, 18 k-points): from 44 s (bands at 68 k-points) to 48 s (bands at 15 k-points) on 16 vCPUs, summing to 2.3 min.", "r²SCAN+SOC single point with band energies (80 atoms, 18 k-points, with a search for the band edges over many further k-points): 4.1 min on 16 vCPUs (AMD EPYC).", "Together these used 2.4 vCPU-hours.", "Of these, the runs added for a study of the band edges with spin–orbit coupling (methods run: r²SCAN, r²SCAN+SOC) used 1.9 vCPU-hours.", "A calculation may also rest on runs that weren't added for it."]}}